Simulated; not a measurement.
{"formula": "Ag2MgSnS4", "space_group": "P-42m", "property": "point defect", "of": {"defect": "V on Sn's site"}, "method": {"name": "HSE06 supercell at one k-point, with the atoms held where r²SCAN left them after a search in PBEsol, and corrected for its size", "program": "VASP 6.6.1, with our DFT code for the band gap and the permittivities, and pydefect 0.10.1 for the correction", "known_error": "Twelve levels of V to Ni in five semiconductors, none an oxide or halide, lay 0.2 eV too near the valence band on average and up to 0.75."}, "notes": ["Charges from +1 to −1 were calculated, in a supercell of 48 atoms whose images lie 10.0 Å apart. There, at one mean-value k-point, away from Γ, VASP relaxed 13 defect structures with PBEsol, and then, with r²SCAN, the best at each charge that the defect held. A relaxation stops, often at its first step in the second functional, once it is predicted to gain under 4 meV more in the first or 8 meV in the second, and that gain is counted. One that runs out of steps may have up to 50 meV left. The size correction (after Kumagai and Oba) uses a static permittivity of 8.3 to 8.6 by axis.", "Where V has a partly filled d or f shell, its levels are less sure, since its structures and spins come from semilocal functionals, and a hybrid too can misplace such a shell.", "Only the nearest neighbours are listed, so longer bonds may be left out.", "The remaining notes are on the crystal's structure and ground state.", "r²SCAN puts Cu's and Ag's filled d levels too high, so such a compound's gap is typically 0.6 to 1.1 eV too narrow, and can close."], "caution": "The crystal's structure or ground state is in some doubt; see the notes after the results.", "values": {"host_band_gap_eV": 1.59, "stable_charges": [1, 0, -1], "transition_levels": [{"charges": "+1/0", "above_valence_band_eV": 0.17, "below_conduction_band_eV": 1.42}, {"charges": "0/-1", "above_valence_band_eV": 0.99, "below_conduction_band_eV": 0.6}]}, "structure": {"cell": {"a": 5.65, "c": 5.98}, "sites": [["Ag", "2e", 0.5, 0, 0], ["Mg", "1b", 0.5, 0.5, 0.5], ["Sn", "1c", 0, 0, 0.5], ["S", "4n", 0.2471, 0.2471, 0.2653]], "relaxed_in": "r²SCAN", "starting_structure": "a calculated one, made by putting other elements into a structure from the Materials Project or the Crystallography Open Database and relaxing it with the learned potential PET-OMat"}, "ground_state": {"method": "r²SCAN", "program": "our DFT code", "energy_above_hull_meV_per_atom": 22, "magnetic_order": "none"}, "notes_on_the_results": {"notes": ["VASP then ran HSE06 on three of the defect's structures and on the perfect cell, with the atoms held. Those are the states that were stable in r²SCAN or might become so, with any other spin that lay lowest in PBEsol but that neither of the two could hold, and the hybrid hasn't tested any other charge. The valence-band top is the perfect cell's highest level, moved by r²SCAN's step from its k-point to the true top, and the gap of 1.6 eV is HSE06's by our DFT code. These values leave out spin–orbit coupling, which narrows the ground state's gap by 0.02 eV.", "As the Fermi level rises through the gap, the defect's charge goes from +1 to 0, then −1. (+1/0) lies 0.17 eV above the valence-band top and 1.42 eV below the conduction-band bottom. (0/−1) lies 0.99 eV above the valence-band top and 0.60 eV below the conduction-band bottom.", "Counting from the valence-band top, the study from r²SCAN's energies, in the same gap, has (+1/0) at 0.65 eV; (0/−1) at 1.40 eV.", "At a charge of +1, it has 4 S at 2.19 Å, where Sn had 4 S at 2.42 Å. At a charge of 0, with one unpaired electron and 83% of the atoms' spin on one V, it has 4 S at 2.26 Å, where Sn had 4 S at 2.42 Å. At a charge of −1, with two unpaired electrons and 93% of the atoms' spin on one V, it has 4 S at 2.33 Å, where Sn had 4 S at 2.42 Å.", "The remaining notes are on the crystal's structure and ground state.", "Another structure of this formula, one from Alexandria in space group I-4, lies 17 meV per atom below the crystal."]}, "run_times": {"this_property": ["Our DFT code, r²SCAN single point (8 atoms, 48 k-points): 9 s on 4 vCPUs (Intel Xeon).", "Our DFT code, HSE06 single point with band energies (8 atoms, 5×5×5 k-mesh, bands at 3 k-points): 49 s on 16 vCPUs (AMD EPYC).", "Our DFT code, r²SCAN single point with band energies (8 atoms, 5×5×5 k-mesh, bands at 4 k-points): 13 s on 4 vCPUs (Intel Xeon).", "Our DFT code, r²SCAN DFPT Γ-point phonons, permittivity and Born charges with their ground state (8 atoms, 128 k-points, further k-points of its own for the field's response): 35 s on 16 vCPUs (AMD EPYC).", "pydefect, finite-size charge corrections, 14 runs: 2 to 3 s each on 4 vCPUs, summing to 32 s.", "Its runs, timed or not, include those on the perfect crystal, and the semilocal search for the defect's structures."]}}